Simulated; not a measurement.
{"formula": "Ba2La2Cu2Fe2O11", "space_group": "P4mm", "property": "magnetic ground state among collinear orders", "method": {"name": "r²SCAN+U (U = 2.5 eV on Fe)", "program": "dft", "known_error": "On oxides and halides with a U in our tests, it told rightly whether a magnet has a net moment or is an antiferromagnet in 158 of 184, missed measured ordered moments by 0.3 μB on average, and gave an order to 10 of 11 that really have none. Its competing phases and elements may have used any of our builds. Put on one zero, their energies agreed within 0.13 meV per atom in nine of ten, but about one magnetic run in fifty ended in another state."}, "notes": ["The moments are spins alone, and a site's is that within a sphere whose radius is about 0.4 of its atom's shortest bond.", "A label such as Cu1 counts that element's sites, in the structure's order.", "The polarisation is averaged over about 0.1 eV.", "Moments that are too large can reverse the polarisation's sign, as they do in iron.", "r²SCAN binds monovalent Cu in oxides too weakly against divalent Cu and the metal, by about 0.1 eV for each Cu atom in our test against measurement. So it makes Cu₂O unstable against CuO and Cu, though the real one is stable."], "caution": "Some of these results are doubtful; see the notes after them.", "values": {"magnetic_order": "ferrimagnetic", "kind_of_order_is_decided_in_this_method": true, "net_moment_μB_per_formula_unit": 6.02, "magnetisation_T": 0.29, "site_moments_μB": {"Cu1": -0.81, "Cu2": -0.69, "Fe1": 3.72, "Fe2": 3.27, "O2": -0.04, "O3": -0.04, "O4": -0.04}, "spin_polarisation_at_fermi_level_percent": 68, "list_of_orders": [{"order": "parallel spins on Fe1 and Fe2 with Cu1 and Cu2 opposed", "energy_meV_per_magnetic_atom": 0}, {"order": "spins opposed in none of the Fe1–Fe2 pairs at 5.44 Å, none of the Fe1–Fe1 pairs at 5.55 Å and all of the Fe1–Fe2 pairs at 5.67 Å", "energy_meV_per_magnetic_atom": 30}, {"order": "spins opposed in all of the Fe1–Fe2 pairs at 5.44 Å, none of the Fe1–Fe1 pairs at 5.55 Å and none of the Fe1–Fe2 pairs at 5.67 Å (0.2 to 0.8 μB on Cu)", "energy_meV_per_magnetic_atom": 57}]}, "structure": {"cell": {"a": 5.555, "c": 7.856}, "sites": [["Ba", "2c", 0.5, 0, 0], ["La", "2c", 0.5, 0, 0.4941], ["Cu", "1a", 0, 0, 0.7534], ["Cu", "1b", 0.5, 0.5, 0.2609], ["Fe", "1a", 0, 0, 0.2489], ["Fe", "1b", 0.5, 0.5, 0.7283], ["O", "1a", 0, 0, 0.004], ["O", "1a", 0, 0, 0.5041], ["O", "1b", 0.5, 0.5, 0.5002], ["O", "4d", 0.2533, 0.2533, 0.265], ["O", "4d", 0.2607, 0.2607, 0.7453]], "relaxed_in": "r²SCAN+U (U = 2.5 eV on Fe)", "starting_structure": "a calculated one from the Alexandria database"}, "ground_state": {"method": "r²SCAN+U", "program": "dft", "energy_above_hull_meV_per_atom": 84}, "notes_on_the_results": {"notes": ["By their coarse meshes of k-points, the list's energies can be several meV off.", "Spins are opposed in all of the Cu2–Fe2 pairs at 3.67 Å and in all of the Cu1–Fe1 pairs at 3.89 Å. The pairs that O bridges at over 140° are Cu–O–Fe at 3.67 to 3.96 Å (175 to 180°), all opposed.", "This is the lowest state found from 32 collinear starts. The list's distances and energies, per Cu or Fe atom, are from rougher runs with fewer k-points, on the structure relaxed from parallel spins. With the two compared states relaxed and with the full k-points, the best other state whose large spins aren't parallel lies 29 meV per Cu or Fe atom higher. The best other state turns over less often than the simplest orders do, as with two layers up and two down, or unevenly, as with one spin in four. Against parallel spins, the lowest of the simplest lies at +84 meV per Cu or Fe atom with the full k-points. The list leaves out further states, from +75 up.", "The electrons with a U may settle in several states, and this is the lowest that a search found in this cell.", "The minority spin has a gap of 1.21 eV, with the Fermi level within 0.05 eV of its lower edge.", "The crystal comes out as a metal with its U, which suits insulators: a U favours moments, and an order of charges or orbitals that would open a gap can be missed."]}}